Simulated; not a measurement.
{"formula": "C8H14Br2N2O2", "space_group": "P2_1/c", "property": "orbital make-up of the electronic states", "method": {"name": "r²SCAN+rVV10, with Löwdin's projections of the states", "program": "our DFT code", "known_error": "In our tests on 61 crystals, our DFT code and VASP agreed within 0.05 eV on a centre and 1 point on a share nine times in ten, but another choice of orbitals often changes a share by 10 to 60% of itself, and typically moves a centre by 0.1 eV, or by 0.3 for an early metal's d and 0.7 for a metal's p."}, "notes": ["Our DFT code projects the states on free atoms' orbitals, made orthogonal by Löwdin's method, and our own script averages over energy, so counts and shares are approximate.", "A shell's centre is the mean energy of the middle 80% of its filled states, over all its element's atoms, and its marks are the means around their 10% and 90% points. Its count includes its share of the bonds, so a formally empty shell has one too.", "What a shell has below the lowest energy that is counted, as in the 2s bands of N, O and F, is left out, so its count can be short.", "Energies are from the valence-band top, and states are counted down to −12 eV. A shell may have gaps between its marks, so its centre is a mean and needn't be a level. Weight in a distant band can pull a mark far out, and the centre too.", "The shares of the highest filled and the lowest empty state are means over any states that are degenerate with them. Those within 0.3 eV can differ, since a flatter band nearby can outweigh that state.", "The rest of the states lies in shells that aren't named, such as most elements' outer s, or in no orbital, as between the atoms.", "These states are calculated without spin–orbit coupling, which would split Br 4p.", "The remaining notes are on the crystal's structure and ground state.", "In a crystal of molecules, the gap in r²SCAN+rVV10 was typically 35 to 45% narrower than by G₀W₀ in our tests."], "structure": {"cell": {"a": 8.597, "b": 7.414, "c": 9.094, "beta": 107.98}, "sites": [["C", "4e", 0.0103, 0.0669, 0.0659], ["C", "4e", 0.0259, 0.761, 0.4898], ["C", "4e", 0.3168, 0.6834, 0.037], ["C", "4e", 0.4798, 0.656, 0.1588], ["H", "4e", 0.0077, 0.6484, 0.8913], ["H", "4e", 0.0571, 0.197, 0.4465], ["H", "4e", 0.0709, 0.5298, 0.3665], ["H", "4e", 0.1351, 0.0618, 0.1456], ["H", "4e", 0.2174, 0.7585, 0.7068], ["H", "4e", 0.4784, 0.6868, 0.2752], ["H", "4e", 0.475, 0.0201, 0.3491], ["O", "4e", 0.3014, 0.668, 0.8976], ["N", "4e", 0.1922, 0.7158, 0.0915], ["Br", "4e", 0.3549, 0.1864, 0.8822]], "relaxed_in": "r²SCAN+rVV10", "starting_structure": "a measured one from the Crystallography Open Database"}, "values": {"filled_shells": {"C 2p": {"electrons_per_atom": 2.7, "centre_eV": -4.6, "lower_mark_eV": -7.9, "upper_mark_eV": -1.8}, "H 1s": {"electrons_per_atom": 0.7, "centre_eV": -5.05, "lower_mark_eV": -9.7, "upper_mark_eV": -1.9}, "O 2p": {"electrons_per_atom": 4.7, "centre_eV": -2.49, "lower_mark_eV": -6.5, "upper_mark_eV": -0.2}, "N 2p": {"electrons_per_atom": 3.7, "centre_eV": -4.74, "lower_mark_eV": -9.4, "upper_mark_eV": -0.2}, "Br 4p": {"electrons_per_atom": 5.1, "centre_eV": -1.41, "lower_mark_eV": -4.3, "upper_mark_eV": -0.3}}, "shares_within_0.3_eV_of_the_valence_band_top_percent": {"O 2p": 38, "N 2p": 23, "Br 4p": 22, "C 2p": 12, "H 1s": 3, "the rest": 2}, "shares_within_0.3_eV_of_the_conduction_band_bottom_percent": {"C 2p": 40, "Br 4p": 25, "N 2p": 9, "O 2p": 7, "H 1s": 4, "the rest": 15}, "shares_of_the_highest_filled_state_percent": {"O 2p": 49, "N 2p": 22, "C 2p": 14, "Br 4p": 11, "H 1s": 2, "the rest": 2}, "shares_of_the_lowest_empty_state_percent": {"C 2p": 40, "Br 4p": 25, "O 2p": 8, "N 2p": 7, "H 1s": 5, "the rest": 16}}, "ground_state": {"method": "r²SCAN+rVV10", "program": "our DFT code", "energy_above_hull_meV_per_atom": 213, "magnetic_order": "none"}, "notes_on_the_results": {"notes": ["The remaining notes are on the crystal's structure and ground state.", "Its volume ends 7% smaller than in the measured structure from which it began. The calculation leaves out thermal and zero-point expansion."]}, "run_times": {"this_property": ["Our DFT code, r²SCAN+rVV10 single point with density of states (56 atoms, 36 k-points, 392-point k-mesh for the density of states): 78 s on 16 vCPUs (AMD EPYC)."]}}